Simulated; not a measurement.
{"conductor": "NbP (TaAs type)", "space_group": "I4_1md (109)", "shape": "a free-standing wire along [100]", "atoms_in_the_bare_cut's_repeat": "Nb8P8", "nominal_diameter_nm_at_r²SCAN's_lattice": 0.99, "series": ["The wires of NbP (TaAs type) along [100]"], "about": "The ballistic conductance counts the channels that are open along the current, with the atoms at rest. It's the most that this perfect periodic structure could pass, with ideal contacts, and isn't a resistivity: a real line conducts far less once it's longer than a mean free path, and roughness can scatter its surface's states most.", "method": "Plane-wave PAW DFT in VASP, in r²SCAN, PBEsol and RPBE, at 450 eV, with the datasets P and Nb_pv, about 11 Å of vacuum and no dipole correction. The structure is r²SCAN's, and in PBEsol and RPBE it's scaled evenly to that method's own bulk volume, without being relaxed again. The self-consistent run, which gives the work function, has a Gaussian smearing of 0.06 eV, and k-points that span 60 Å or more. In its fixed potential we took the bands and their slopes at 72 k-points in r²SCAN, on a mesh that is 3 times as fine near the Fermi level. Our own script then continued each level linearly across its cell of that mesh, found the chemical potential at 300 K, and averaged the number of open channels over the electrons' energies. The bulk's values are calculated likewise, along the same direction, with our tests' finer mesh and shorter step, which may still leave them a few per cent too high. The nominal diameter and cross-section are those of a cylinder that holds the conductor's atoms at the bulk's mean volume for an atom. The excess energy is at 0 K, over as much of the bulk crystal as its atoms make. 1 fΩ m² is 10⁻¹⁵ Ω m², and one quantum is 77.5 µS.", "structure_found_by": "Of the round cuts of about this diameter through the crystal, we took the one that breaks the fewest bonds for its girth and keeps near the formula, by a count of bonds and not by DFT. It keeps r²SCAN's bulk lattice along its axis, in the shortest repeat. PBEsol relaxed all its atoms, both as cut and from a shaken start with no symmetry. The shaken one ended no lower, to within 6 meV, so r²SCAN then relaxed the other. Longer repeats and other packings weren't searched, so it needn't be the lowest form, and a real wire might reconstruct or break up. r²SCAN's relaxation has 0.1 eV of smearing, and k-points that span 40 Å or more. With those it also tried a start with parallel moments and one with mixed signs. The cell is 0.064 eV lower with moments, so it was relaxed again with them, and the other methods start from those. Each method's final run also started from larger moments, whose state is taken, with no further relaxation, if it's over 3 meV lower. r²SCAN was also searched again with its final run's settings, from parallel and mixed moments, and the lowest settled state is taken if it's over 3 meV lower, in that method alone and with no further relaxation. Another magnetic order may be lower still.", "tests": "Our sums gave free electrons' exact conductance within 1% in one, two and three dimensions, but they can miscount at a node or a small gap, usually upwards, unless the mesh there is very fine. Several metals' bulk conductances are within about 1% of those that a second code, our DFT code, gave by another method, and CoSi's and CuAl2's within 3%. A finer mesh moved most tested bulks' by at most about 1%. In six wires, of Cu, Ru, Mo, NiAl, CoSi and NbAs, a cutoff of 600 eV, 5 Å more vacuum or denser k-points in the self-consistent run moved r²SCAN's conductance by at most 1.3%, its excess energy by 0.2% and its work function by 0.09 eV (2%). Two other settings matter more. ", "lab_check": "The conductance hasn't been checked against measurements. The work functions missed our check, on 24 clean faces of ten elements, in films of 1.5 nm or more, against Derry, Kern and Worth's recommended values (as arXiv:1902.07811 quotes them). On average r²SCAN's were 0.28 eV (5.9%) off, PBEsol's 0.20 eV (4.2%) and RPBE's 0.41 eV (8.7%), mostly too low, where our mark was 5%. Their changes between faces were 38 to 43% off, against a mark of 35%, though about 89% had the right sign.", "doubts": ["Some of these results are doubtful; see the notes after them."], "results": {"r²SCAN": {"ballistic_conductance_along": {"[100]": {"in_quanta_of_2e2_over_h": 2.92, "per_area_of_the_cross_section_per_fOhm_m2": 0.294, "the_bulk's_per_fOhm_m2": 0.0568, "over_the_bulk's": 5.19, "quanta_with_the_chemical_potential_shifted_by_eV": {"-0.2": 3.04, "-0.1": 2.98, "+0.1": 2.68, "+0.2": 3.89}, "percent_in_the_up_spin": 66, "conductivity_over_the_bulk's_if_all_states_had_one_lifetime": 2.72}}, "density_of_states_at_the_chemical_potential_per_eV_and_atom_of_the_conductor": 0.391, "the_bulk's_density_of_states": 0.0444, "work_function_eV": 4.35, "excess_energy_eV_per_atom": 0.918, "excess_energy_per_nominal_surface_J_m2": 2.26, "moments_in_the_atoms'_spheres_muB": {"least": -0.44, "most": 0.71, "sum": 0.12}}, "PBEsol": {"lengths_scaled_by": 0.9912, "ballistic_conductance_along": {"[100]": {"in_quanta_of_2e2_over_h": 3.74, "per_area_of_the_cross_section_per_fOhm_m2": 0.383, "the_bulk's_per_fOhm_m2": 0.0604, "over_the_bulk's": 6.35, "quanta_with_the_chemical_potential_shifted_by_eV": {"-0.2": 3.43, "-0.1": 3.6, "+0.1": 4.82, "+0.2": 4.81}, "percent_in_the_up_spin": 56, "conductivity_over_the_bulk's_if_all_states_had_one_lifetime": 2.62}}, "density_of_states_at_the_chemical_potential_per_eV_and_atom_of_the_conductor": 0.734, "the_bulk's_density_of_states": 0.0478, "work_function_eV": 4.39, "excess_energy_eV_per_atom": 0.983, "excess_energy_per_nominal_surface_J_m2": 2.46, "moments_in_the_atoms'_spheres_muB": {"least": -0.04, "most": 0.4, "sum": 0.47}}, "RPBE": {"lengths_scaled_by": 1.0047, "ballistic_conductance_along": {"[100]": {"in_quanta_of_2e2_over_h": 3.74, "per_area_of_the_cross_section_per_fOhm_m2": 0.374, "the_bulk's_per_fOhm_m2": 0.0584, "over_the_bulk's": 6.4, "quanta_with_the_chemical_potential_shifted_by_eV": {"-0.2": 3.18, "-0.1": 3.37, "+0.1": 3.76, "+0.2": 5.25}, "percent_in_the_up_spin": 71, "conductivity_over_the_bulk's_if_all_states_had_one_lifetime": 2.86}}, "density_of_states_at_the_chemical_potential_per_eV_and_atom_of_the_conductor": 0.707, "the_bulk's_density_of_states": 0.0503, "work_function_eV": 4.2, "excess_energy_eV_per_atom": 0.803, "excess_energy_per_nominal_surface_J_m2": 1.96, "moments_in_the_atoms'_spheres_muB": {"least": -0.11, "most": 0.5, "sum": 0.66}, "another_state_of_the_spins": {"from": "larger starting moments", "the_cell's_energy_over_the_state_above_eV": 0.007, "moments_muB": {"least": -0.12, "most": 0.52, "sum": 0.49}}}, "PBEsol+SOC": {"no_result": "It's magnetic in PBEsol, and we added spin–orbit coupling only where there are no moments."}}, "agreement_on_the_conductance_per_area": {"[100]": {"range_across_methods_as_percent_of_their_mean": 25, "it_is": "above the bulk's in every method"}}, "inside_the_wire": {"about": "In r²SCAN. The shares of the conductance along [100] weigh each state by its projections on the atoms' spheres, which favour d orbitals.", "a_bond_joins_atoms_of_the_ideal_cut_within_A": 3.06, "percent_of_the_bulk's_bonds_lost": 23, "mean_change_in_a_bond's_length_percent": -1.7, "widest_distance_across_between_nuclei_A": 8.9, "percent_of_atoms_that_lost_a_bond": 62, "percent_of_the_conductance_on_those": 80}, "structure_in_r²SCAN": {"repeat_A": [[3.3501, 0.0, 0.0]], "currents'_directions": {"[100]": [1.0, 0.0, 0.0]}, "atoms_A": [["Nb", 0.0, 4.862, 9.421], ["P", 1.675, 6.5, 8.45], ["Nb", 1.675, 4.822, 6.515], ["P", 1.675, 3.245, 8.479], ["P", 1.675, 4.777, 11.369], ["P", 0.0, 6.504, 5.592], ["Nb", 0.0, 8.222, 9.34], ["P", 0.0, 3.071, 5.639], ["Nb", 1.675, 8.015, 6.575], ["Nb", 0.0, 1.581, 9.255], ["Nb", 0.0, 6.46, 12.096], ["Nb", 1.675, 1.657, 6.727], ["P", 1.675, 8.053, 11.293], ["Nb", 0.0, 3.054, 11.962], ["P", 1.675, 1.399, 11.144], ["P", 1.675, 9.778, 8.171]], "their_moments_muB": [-0.01, 0.0, 0.0, 0.0, -0.01, -0.02, -0.04, 0.02, 0.25, 0.06, -0.46, -0.36, 0.04, 0.71, -0.04, -0.01]}, "notes_on_the_results": {"doubts": ["It has moments in r²SCAN, unlike the bulk in these runs. r²SCAN tends to overestimate a metal's moments, so they may be too large or spurious.", "In RPBE two starts ended in different states of the spins. "]}, "run_times": ["r²SCAN relaxation of a bulk crystal, in VASP, 2 runs (4 atoms): 45 to 303 s each on 16 vCPUs (AMD EPYC, Intel Xeon).", "r²SCAN bands of a bulk crystal, in VASP (4 atoms): 7,764 s on 32 vCPUs (AMD EPYC).", "PBEsol relaxation of a bulk crystal, in VASP, 2 runs (4 atoms): 20 to 93 s each on 16 vCPUs (AMD EPYC).", "PBEsol bands of a bulk crystal, in VASP (4 atoms): 2,304 s on 32 vCPUs (AMD EPYC).", "RPBE relaxation of a bulk crystal, in VASP, 2 runs (4 atoms): 23 to 115 s each on 16 vCPUs (AMD EPYC).", "RPBE bands of a bulk crystal, in VASP (4 atoms): 3,705 s on 32 vCPUs (AMD EPYC).", "PBEsol bands with spin–orbit coupling of a bulk crystal, in VASP (4 atoms): 16,345 s on 32 vCPUs (Intel Xeon).", "PBEsol relaxation of a wire, in VASP, 2 runs (16 atoms): 343 to 400 s each on 32 vCPUs (AMD EPYC).", "r²SCAN relaxation of a wire, in VASP, 2 runs (16 atoms): 548 to 978 s each on 32 vCPUs (AMD EPYC).", "r²SCAN single point of a wire, in VASP, 5 runs (16 atoms): 406 to 1,111 s each on 32 vCPUs (AMD EPYC, Intel Xeon).", "r²SCAN bands of a wire, in VASP (16 atoms): 1,763 s on 32 vCPUs (Intel Xeon).", "r²SCAN single point of a bulk crystal, in VASP (4 atoms): 280 s on 16 vCPUs (AMD EPYC).", "PBEsol bands of a wire, in VASP (16 atoms): 1,356 s on 32 vCPUs (AMD EPYC).", "PBEsol single point of a wire, in VASP (16 atoms): 294 s on 32 vCPUs (AMD EPYC).", "PBEsol single point of a bulk crystal, in VASP (4 atoms): 90 s on 16 vCPUs (AMD EPYC).", "RPBE bands of a wire, in VASP (16 atoms): 1,367 s on 32 vCPUs (AMD EPYC).", "RPBE single point of a wire, in VASP (16 atoms): 239 s on 32 vCPUs (AMD EPYC).", "RPBE single point of a bulk crystal, in VASP (4 atoms): 75 s on 16 vCPUs (Intel Xeon)."]}